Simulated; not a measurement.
{"formula": "GaTe", "space_group": "R3m", "property": "Raman spectrum", "method": {"name": "harmonic modes at Γ, from force constants by displacements in r²SCAN+rVV10, and Born charges and Raman tensors by perturbation theory in r²SCAN, with Placzek's formula for a powder's areas at 532 nm and 300 K, off resonance", "program": "The DFT code, with our own scripts for the modes, their symmetries and their areas", "known_error": "In our tests on 40 insulators, half of 110 measured Raman lines were met within 1.4%, and nine in ten within 7%; the line of largest area was the one that is measured strongest in 8 of 10 crystals (whose spectra we took from memory), and no efficiency was set against a measured one."}, "notes": ["Strongest means of largest area. Widths aren't calculated, and a narrow line may stand taller.", "Only a few kinds of bond are examined in naming a mode's motion, so it may also stretch others.", "Polar modes are given at their transverse frequencies, with only the Raman area that is scattered within about 15 cm⁻¹ of those. Their longitudinal and oblique waves scatter at other frequencies, and are left out of the lines, the total and the shares.", "The values leave out spin–orbit coupling.", "The remaining notes are on the crystal's structure and ground state.", "Without spin–orbit coupling, a narrow gap in r²SCAN+rVV10 of a compound of Sb, Te, Hg or Tl can be too wide as well as too narrow."], "caution": "Some of these results are doubtful; see the notes after them.", "values": {"lines_allowed_by_symmetry": 6, "strongest_line_cm-1": 103, "strongest_line_percent_of_area": 93, "strongest_line_efficiency_1e-9_per_cm_per_sr": 10000, "total_efficiency_1e-9_per_cm_per_sr": 11000, "lines": [{"frequency_cm-1": 47, "symmetry": "E", "area_percent_of_strongest": null, "kinetic_energy_and_motion": "Te 65%, Ga 35%"}, {"frequency_cm-1": 103, "symmetry": "A1", "area_percent_of_strongest": 100, "kinetic_energy_and_motion": "Te 94%"}, {"frequency_cm-1": 176, "symmetry": "E", "area_percent_of_strongest": 4, "kinetic_energy_and_motion": "Ga 65%, Te 35%; stretches Ga–Te"}, {"frequency_cm-1": 181, "symmetry": "E", "area_percent_of_strongest": "<1", "kinetic_energy_and_motion": "Ga 65%, Te 35%; stretches Ga–Te"}, {"frequency_cm-1": 197, "symmetry": "A1", "area_percent_of_strongest": "<1", "kinetic_energy_and_motion": "Ga 65%, Te 35%"}, {"frequency_cm-1": 287, "symmetry": "A1", "area_percent_of_strongest": 3, "kinetic_energy_and_motion": "Ga 94%"}], "optical_modes_by_where_symmetry_allows_them": {"Raman and infrared": "3A1 + 3E"}, "mean_electronic_permittivity": 8.56}, "measured": ["Measured on GaTe (C2/m): electronic permittivity 6.2."], "structure": {"cell": {"a": 4.071, "c": 25.381}, "sites": [["Ga", "3a", 0, 0, 0], ["Ga", "3a", 0, 0, 0.0956], ["Te", "3a", 0, 0, 0.2839], ["Te", "3a", 0, 0, 0.4785]], "relaxed_in": "r²SCAN+rVV10", "starting_structure": "a calculated one from the Alexandria database"}, "ground_state": {"method": "r²SCAN+rVV10", "program": "dft", "energy_above_hull_meV_per_atom": 0, "magnetic_order": "none"}, "notes_on_the_results": {"notes": ["Its lines under 50 cm⁻¹ aren't counted among the strongest, in the shares or in the efficiencies. They lie close to the laser's own line, and their areas go nearly as the inverse square of an unsure frequency. As calculated, and in percent of the strongest line above 50 cm⁻¹, the area is 25 at 47 cm⁻¹.", "In the vibration at 103 cm⁻¹, with the largest move of an atom taken as 0.1 Å, the first-order changes of length include +0.07 Å for Ga–Ga (2.43 Å long) and +0.03 Å for Ga–Te (2.66 to 2.67 Å long).", "For the three strongest lines above 50 cm⁻¹, the sites with at least 15% of the kinetic energy are: Te2 (47%) and Te1 (46%) in the A1 line at 103 cm⁻¹; Ga2 (40%), Ga1 (25%) and Te2 (22%) in the E line at 176 cm⁻¹; Ga2 (47%) and Ga1 (47%) in the A1 line at 287 cm⁻¹. An element's sites are numbered in the structure's order.", "With a least direct gap of only 1.10 eV in r²SCAN+rVV10, the Raman strengths are rough, and in our test a gap of 1.2 eV gave ZnO the wrong strongest line. They grow fast as a gap narrows, so any error in the gap shows in them, and a laser of 2.33 eV that is near the real gap, or above it, gives other strengths, by resonance.", "A separate calculation of its harmonic spectrum, by frozen waves, found no imaginary mode at its own wavevectors."]}, "run_times": {"this_property": ["r²SCAN+rVV10 finite-difference Γ-point phonons with their ground state (4 atoms, 242 k-points): 21 s on 16 vCPUs (AMD EPYC).", "r²SCAN DFPT permittivity and Born charges with their ground state (4 atoms, 242 k-points, 512-point k-mesh for the density and further k-points of its own for the field's response): 96 s on 4 vCPUs (AMD EPYC).", "r²SCAN DFPT Raman tensors and χ⁽²⁾ with their ground state (4 atoms, 6×6×6 k-mesh, 13×13×13 k-mesh for the density and further k-points of its own for the field's response): 2.9 min on 16 vCPUs (AMD EPYC).", "Together these used 59 vCPU-minutes."]}}